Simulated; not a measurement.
{"formula": "RuRh5", "space_group": "P4/mmm", "property": "orbital make-up of the electronic states", "method": {"name": "r²SCAN, with Löwdin's projections of the states", "program": "our DFT code", "known_error": "In our tests on 61 crystals, our DFT code and VASP agreed within 0.05 eV on a centre and 1 point on a share nine times in ten, but another choice of orbitals often changes a share by 10 to 60% of itself, and typically moves a centre by 0.1 eV, or by 0.3 for an early metal's d and 0.7 for a metal's p."}, "notes": ["Our DFT code projects the states on free atoms' orbitals, made orthogonal by Löwdin's method, and our own script averages over energy, so counts and shares are approximate.", "A shell's centre is the mean energy of the middle 80% of its filled states, over all its element's atoms, and its marks are the means around their 10% and 90% points. Its count includes its share of the bonds, so a formally empty shell has one too.", "Energies are from the Fermi level, and states are counted down to −12 eV. A shell may have gaps between its marks, so its centre is a mean and needn't be a level. Weight in a distant band can pull a mark far out, and the centre too.", "Densities of states are of both spins, and are converged to about 5%, except beside narrow peaks and in dips. Those at the Fermi level are averaged over about 0.1 eV, so beside a steep edge they take in its tail.", "The rest of the states lies in shells that aren't named, such as most elements' outer s, or in no orbital, as between the atoms. Most metals' empty p shells aren't projected on, so their neighbours' counts and shares take in part of that weight."], "values": {"filled_shells": {"Ru 4d": {"electrons_per_atom": 7.1, "centre_eV": -3.21, "lower_mark_eV": -5.7, "upper_mark_eV": -0.7}, "Rh 4d": {"electrons_per_atom": 8.1, "centre_eV": -3.17, "lower_mark_eV": -5.6, "upper_mark_eV": -0.8}}, "states_at_the_fermi_level_per_eV_per_atom": 1.14, "mean_states_per_eV_per_atom_in_ranges_from_the_fermi_level": {"−1.5 to 0 eV": 1.23, "−0.3 to 0 eV": 1.06, "0 to 0.3 eV": 1.26, "0 to 1.5 eV": 1.14}, "shares_at_the_fermi_level_percent": {"Rh 4d": 79, "Ru 4d": 16, "the rest": 5}, "states_at_the_fermi_level_per_eV_per_atom_of_its_element": {"Ru 4d": 1.08, "Rh 4d": 1.09}}, "structure": {"cell": {"a": 2.681, "c": 11.417}, "sites": [["Ru", "1a", 0, 0, 0], ["Rh", "1d", 0.5, 0.5, 0.5], ["Rh", "2g", 0, 0, 0.3344], ["Rh", "2h", 0.5, 0.5, 0.1636]], "relaxed_in": "r²SCAN", "starting_structure": "a calculated one from the Alexandria database"}, "ground_state": {"method": "r²SCAN", "program": "our DFT code", "energy_above_hull_meV_per_atom": 10, "magnetic_order": "none"}, "notes_on_the_results": {"notes": ["Within 1.5 eV of the Fermi level the density of states, per eV and atom and averaged over about 0.1 eV, is highest (1.61) at +0.60 eV. Within 1.5 eV of the Fermi level it is lowest (0.28) at the upper end of that range."]}, "run_times": {"this_property": ["Our DFT code, r²SCAN single point with density of states (6 atoms, 507 k-points, 3,456-point k-mesh for the density of states): 35 s on 4 vCPUs (Intel Xeon)."]}}